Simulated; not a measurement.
{"formula": "NaCeBe2H8", "space_group": "R-3", "property": "refractive index and optical absorption", "method": {"name": "r²SCAN by independent particles, moved to HSE06's gap, without excitons, local fields, phonons or spin–orbit coupling", "program": "dft", "known_error": "We have no test on magnets, and in our tests on 54 other crystals with direct gaps over 1.2 eV, it missed the refractive index measured below the gap by 3% on average."}, "notes": ["Spin–orbit coupling, which is left out, splits a partly filled f shell, and may change the gap and this spectrum markedly.", "The onsets share the error of HSE06's gap. We have no test on such magnets, and in our tests on 44 magnetic insulators of 3d metals HSE06 missed the measured gap by 0.7 eV on average.", "Coordinates of k are in the reciprocal axes of the conventional cell.", "The remaining notes are on the crystal's structure and ground state.", "r²SCAN leaves the 4f electron of trivalent Ce at the Fermi level, which can make an insulator a metal. A partly filled 4f shell has several states in r²SCAN, and a calculation can end in one that is up to 0.1 eV per atom above the lowest.", "r²SCAN can choose the wrong magnetic order, or give one to a crystal that really has none."], "caution": "Some of these results are doubtful; see the notes after them.", "structure": {"cell": {"a": 4.519, "c": 20.007}, "sites": [["Na", "3a", 0, 0, 0], ["Ce", "3b", 0, 0, 0.5], ["Be", "6c", 0, 0, 0.2447], ["H", "6c", 0, 0, 0.1705], ["H", "18f", 0, 0.416, 0.0707]], "relaxed_in": "r²SCAN", "starting_structure": "a calculated one from the Alexandria database"}, "values": {"refractive_index_at_long_wavelengths": 1.82, "electronic_permittivity": 3.33, "refractive_index_at_589_nm": 1.86, "refractive_index_at_589_nm_by_polarisation": {"across c": 1.88, "along c": 1.82}, "birefringence_at_long_wavelengths": 0.044, "birefringence_at_589_nm": 0.055, "abbe_number": 31, "onset_of_direct_absorption_at_1_per_μm_eV": 3.42, "onset_above_band_gap_eV": 0.0, "onset_of_direct_absorption_at_10_per_μm_eV": 6.19, "direct_absorption_at_589_nm_per_μm": 0, "efficiency_of_an_ideal_solar_cell_0.5_μm_thick_by_direct_absorption_percent": 0.8}, "ground_state": {"method": "r²SCAN", "program": "dft", "energy_above_hull_meV_per_atom": 0, "magnetic_order": "ferromagnetic", "kind_of_order_is_decided_in_this_method": false}, "notes_on_the_results": {"notes": ["Every transition is moved up by 2.49 eV, which makes the least direct gap 3.42 eV, as in HSE06. That is also its band gap.", "The transition across r²SCAN's least direct gap, at the zone-boundary point k = (0, 0.5, 1), is forbidden or nearly so: its Kane energy 2|p|²/m is under 0.01 eV. No transition at that point up to 3.0 eV higher has a mean Kane energy of 1 eV.", "The polarisations' onsets lie close together: their spread, from where one reaches 1 per μm to where all do, is 0.02 eV.", "Up to 10 eV, the mean ε₂, smoothed by 0.1 eV, has 5 peaks, of which the lowest in energy and the most prominent are 0.26 at 4.1 eV, 4.0 at 6.8 eV, 4.9 at 7.8 eV and 4.6 at 9.2 eV.", "The shift exceeds the gap that it corrects, so the strength of the absorption near the edge is uncertain. Where that absorption is strong, the index is uncertain too, even at long wavelengths. In a magnet one shift for all transitions is crude, and those within an ion's own shell, which colour many such crystals, are missing. r²SCAN misplaces the f levels of Ce, so the transitions from or to them are unreliable.", "The remaining notes are on the crystal's structure and ground state.", "The magnetic order is undecided, since the lowest states are too close to rank with confidence.", "Beside the open 4f shell of trivalent Ce, the gap in r²SCAN usually opens at the 4f levels, and one of this size was typically a third of HSE06's in our tests."]}, "run_times": {"this_property": ["HSE06 single point with band energies (12 atoms, 64 k-points, bands at 2 k-points, spin-polarised): 72 s on 16 vCPUs (Intel Xeon).", "r²SCAN single point with independent-particle optics, 2 runs (12 atoms, 338 k-points, spin-polarised): 17 s (1 k-point for the optics, 28 empty bands) and 4.8 min (42 empty bands, k·p interpolation between the k-points) on 16 vCPUs.", "Together these used 1.7 vCPU-hours."]}}